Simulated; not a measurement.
{"formula": "NbRuSi", "space_group": "Ima2", "property": "phonon-limited electrical resistivity", "method": {"name": "An attempt at harmonic phonons and their coupling to the electrons by linear response in r²SCAN, without spin–orbit coupling", "program": "dft", "known_error": "In our tests, several metals that have been made had an imaginary phonon in PBEsol, and of the 48 that didn't, three had one in r²SCAN."}, "notes": ["The remaining notes are on the crystal's structure and ground state.", "A real form can lie above another if it is made at high pressure or temperature. DFT can also misrank two forms, as r²SCAN puts rutile above anatase, and hcp Co above bcc."], "caution": "The crystal's structure or ground state is in some doubt; see the notes after the results.", "values": {"resistivity_300K_microohm_cm": null}, "structure": {"cell": {"a": 7.241, "b": 11.189, "c": 6.501}, "sites": [["Nb", "4b", 0.25, 0.001, 0], ["Nb", "4b", 0.25, 0.2188, 0.3628], ["Nb", "4b", 0.25, 0.6964, 0.8764], ["Ru", "4a", 0, 0, 0.3342], ["Ru", "8c", 0.034, 0.624, 0.2042], ["Si", "4b", 0.25, 0.0294, 0.5853], ["Si", "8c", 0.003, 0.667, 0.5802]], "relaxed_in": "r²SCAN", "starting_structure": "a calculated one from the Materials Project"}, "ground_state": {"method": "r²SCAN", "program": "dft", "energy_above_hull_meV_per_atom": 20, "magnetic_order": "none"}, "notes_on_the_results": {"notes": ["No value is given. In r²SCAN it has an imaginary harmonic phonon, of 10.9i meV at q = (0, 0, 0.67) in the reciprocal axes of the cell that is given. The crystal may distort, or be held by its atoms' own motion, or the functional may be wrong. In that phonon, Ru has 48% of the atoms' mean square displacement, Si 40% and Nb 12%. That displacement is 48% along a and 45% along c. Of the mean square motion between Ru and its nearest neighbours (Si), 3% is along the bonds and the rest across them.", "The remaining notes are on the crystal's structure and ground state.", "The crystal lies 20 meV per atom above another structure of this formula, one built by analogy with a form of NbFeSi, in space group Pnma."]}, "run_times": {"this_property": ["r²SCAN single point, 2 runs (18 atoms): 19 s (32 k-points) and 38 s (384 k-points) on 4 vCPUs.", "r²SCAN relaxation (18 atoms, 144 k-points, 3 steps): 36 s on 16 vCPUs (Intel Xeon).", "r²SCAN DFPT electron–phonon coupling with its ground state, Boltzmann resistivity and Eliashberg equations, stopped early after an imaginary phonon (18 atoms, 243 k-points, 9-point q-mesh): 25 min on 60 vCPUs (Intel Xeon).", "Together these used 25 vCPU-hours."]}}